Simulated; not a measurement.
{"formula": "SrSiO3", "space_group": "P2_1/c", "property": "point defect", "of": {"defect": "interstitial H"}, "method": {"name": "r²SCAN supercell at one k-point, searched from several starting structures in PBEsol, corrected for its size, and set against HSE06's band edges", "program": "VASP 6.6.1, with our DFT code for the band edges and the permittivity, and pydefect 0.10.1 for the correction", "known_error": "Hydrogen's levels were 0.07 eV from measured ones on average in eight semiconductors, though in wide gaps it came out deep where a shallow state is also seen; formation energies were 0.5 eV off for Schottky and Frenkel pairs, nearly all in halides, and a like calculation of neutral oxygen vacancies was 0.8 eV off."}, "notes": ["Charges from +1 to −1 were calculated, in a supercell of 80 atoms whose images lie 9.6 Å apart. There, at one mean-value k-point, away from Γ, VASP relaxed eleven defect structures with PBEsol, and then, with r²SCAN, the best at each charge that the defect held. A relaxation stops, often at its first step in the second functional, once it is predicted to gain under 4 meV more in the first or 8 meV in the second, and that gain is counted. One that runs out of steps may have up to 50 meV left. The size correction (after Kumagai and Oba) uses a static permittivity of 7.5 to 10.2 by axis.", "Only its likeliest places were calculated, so a lower one may have been missed. Only the nearest neighbours are listed, so longer bonds may be left out. HSE06 often makes so wide a gap too narrow, by a few tenths of an eV or, in the widest, by over 2 eV, so levels may lie further from one edge or both than is given, and one just inside the true gap may be missed. The edges' error also passes into the formation energies of charged states, and of those with a shallow or localised carrier.", "The remaining notes are on the crystal's structure and ground state.", "The measured crystal that matches it was made under high pressure, and may be only metastable at normal pressure.", "A real form can lie above another if it is made at high pressure or temperature. DFT can also misrank two forms, as r²SCAN puts rutile above anatase, and hcp Co above bcc.", "The gap in r²SCAN is typically 20 to 30% too narrow, by our tests."], "caution": "The crystal's structure or ground state is in some doubt; see the notes after the results.", "structure": {"cell": {"a": 7.476, "b": 6.079, "c": 13.487, "beta": 117}, "sites": [["Sr", "4e", 0.2151, 0.0994, 0.1256], ["Sr", "4e", 0.2565, 0.5907, 0.3404], ["Si", "4e", 0.1586, 0.0881, 0.4081], ["Si", "4e", 0.4505, 0.6498, 0.1183], ["O", "4e", 0.0122, 0.6163, 0.8529], ["O", "4e", 0.0564, 0.176, 0.8997], ["O", "4e", 0.3072, 0.0898, 0.3441], ["O", "4e", 0.318, 0.0596, 0.5422], ["O", "4e", 0.3979, 0.629, 0.5471], ["O", "4e", 0.4333, 0.6737, 0.2312]], "relaxed_in": "r²SCAN", "starting_structure": "a measured one from the Crystallography Open Database"}, "values": {"host_band_gap_eV": 6.51, "stable_charges": [1, -1], "transition_levels": [{"charges": "+1/-1", "above_valence_band_eV": 4.35, "below_conduction_band_eV": 2.16}], "formation_energy_with_fermi_level_at_valence_band_top_eV": {"+1": -2.34, "-1": 6.36}, "formation_energy_with_fermi_level_in_mid_gap_eV": 0.92, "growth_for_these_energies": {"favours_the_defect": "most", "chemical_potentials_from_elements_at_0_K_eV": {"H": -0.71}, "in_equilibrium_with": ["H₂ gas at 1000 K and 1 bar"]}}, "ground_state": {"method": "r²SCAN", "program": "our DFT code", "energy_above_hull_meV_per_atom": 26, "magnetic_order": "none"}, "notes_on_the_results": {"notes": ["Aligned by the mean electrostatic potential, HSE06's valence-band top lies 0.81 eV below r²SCAN's, and its conduction-band bottom 0.22 eV above r²SCAN's, whose gap is 5.48 eV with the supercell's settings. Unless it is said below, a deep level stays put while those edges move, so its depth changes by that edge's shift.", "The level (+1/−1) takes more than one electron at once (negative U), and there the charge 0 lies 1.25 eV higher.", "At a charge of +1, it has 2 O at 1.19 to 1.23 Å. At a charge of −1, it has 1 Si at 1.57 Å.", "With the Fermi level at the valence-band top, the formation energy is 3.26 eV at a charge of 0. By these runs that charge is never stable.", "H₂ is taken as no richer than at 1000 K and 1 bar, and all else is at 0 K. Steam and hydrogen's other gaseous compounds are counted only as solids at 0 K, so in a crystal that hydrogen reduces easily the true formation energy is higher. With the Fermi level less than 2.34 eV above the valence-band top, or less than 0.15 eV below the conduction-band bottom, its energy is below zero, so it would form until it had pushed the Fermi level back.", "The remaining notes are on the crystal's structure and ground state.", "The crystal lies 26 meV per atom above another structure of this formula, a measured one (COD 2006166) in space group C2/c."]}, "run_times": {"this_property": ["Our DFT code, r²SCAN single point (40 atoms, 18 k-points): 12 s on 4 vCPUs (AMD EPYC 9R45).", "Our DFT code, HSE06 single point with band energies (40 atoms, 12 k-points, bands at 1 k-point): 93 s on 16 vCPUs (Intel Xeon).", "Our DFT code, r²SCAN single point with band energies (40 atoms, 36 k-points, bands at 4 k-points): 27 s on 4 vCPUs (Intel Xeon 6975P-C).", "Our DFT code, r²SCAN DFPT Γ-point phonons, permittivity and Born charges with their ground state (40 atoms, 18 k-points, further k-points of its own for the field's response): 2.2 min on 16 vCPUs (AMD EPYC).", "pydefect, finite-size charge corrections, 11 runs: 2 to 3 s each on 4 vCPUs, summing to 30 s.", "Its runs, timed or not, include those on the perfect crystal, and any on an element, but not those behind its hull of competing phases."]}}